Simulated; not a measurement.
{"formula": "Pu2H2I3Br", "space_group": "P3m1", "property": "band gap", "method": {"name": "HSE06, without phonons or spin–orbit coupling", "program": "dft", "known_error": "We have no test on such magnets, and in our tests on four magnetic dioxides of actinides HSE06 missed the measured gap by 0.3 eV on average."}, "notes": ["Whether the gap is direct is judged in the zone of the magnetic cell, which is twice as large as the crystal's primitive cell and folds its bands.", "Spin–orbit coupling, which is left out, splits a partly filled f shell, and may change this gap markedly.", "The remaining notes are on the crystal's structure and ground state.", "A partly filled 5f shell has several states in r²SCAN, and a calculation can end in one that is up to 0.1 eV per atom above the lowest, with another gap and another ranking of the magnetic orders.", "r²SCAN puts the filled 5f levels of plutonium too high and the empty ones too low, so the real gap may be much wider than r²SCAN's, as it was by 1.5 to 2 eV in our tests of three dioxides.", "r²SCAN+rVV10 can choose the wrong magnetic order, or give one to a crystal that really has none."], "caution": "The crystal's structure or ground state is in some doubt; see the notes after the results.", "structure": {"cell": {"a": 4.038, "c": 15.087}, "sites": [["Pu", "1a", 0, 0, 0], ["Pu", "1a", 0, 0, 0.4845], ["H", "1b", "1/3", "2/3", 0.487], ["H", "1c", "2/3", "1/3", 0.9999], ["I", "1b", "1/3", "2/3", 0.1431], ["I", "1b", "1/3", "2/3", 0.8568], ["I", "1c", "2/3", "1/3", 0.6283], ["Br", "1c", "2/3", "1/3", 0.3593]], "relaxed_in": "r²SCAN+rVV10", "starting_structure": "a calculated one from the Open Quantum Materials Database"}, "values": {"band_gap_eV": 2.76, "gap_type": "indirect", "least_direct_gap_eV": 2.9, "band_gap_with_spin_orbit_eV": null}, "ground_state": {"method": "r²SCAN+rVV10", "program": "dft", "energy_above_hull_meV_per_atom": 2, "band_gap_eV": 0.61, "band_gap_with_spin_orbit_eV": 0.44, "magnetic_order": "antiferromagnetic"}, "notes_on_the_results": {"notes": ["HSE06 with spin–orbit coupling isn't set up here for magnets. The change that the coupling makes in r²SCAN+rVV10 would leave a gap of 2.58 eV, but what it does to this partly filled shell there needn't hold in HSE06.", "The remaining notes are on the crystal's structure and ground state.", "The ground state's moments on plutonium are the spins alone, without the orbital moments that spin–orbit coupling brings. The real moments on plutonium, and their order, may be quite different, or they may vanish.", "In its magnetic order, a distortion shifts atoms by up to 0.02 Å, which is averaged out in the structure that is given."]}, "run_times": {"this_property": ["HSE06 single point with band energies, 2 runs (16 atoms, 18 k-points, bands at 8 k-points, spin-polarised): 18 to 51 min each on 16 vCPUs (Intel Xeon).", "PBEsol+U single point, 2 runs (16 atoms, 8 k-points, spin-polarised): 15 s to 3.3 min each on 4 vCPUs (Intel Xeon).", "PBEsol+U search for the lowest filling of the orbitals (16 atoms, 8 k-points, spin-polarised, light settings): 11 min on 4 vCPUs (Intel Xeon).", "Together these used 20 vCPU-hours."]}}